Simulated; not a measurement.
{"formula": "CaCuSb", "space_group": "P6_3/mmc", "property": "Mössbauer parameters", "of": {"nucleus": "121Sb"}, "method": {"name": "r²SCAN", "program": "dft", "known_error": "In our tests its isomer shifts missed 16 measured ones by 0.5 mm/s on average, and its quadrupole couplings missed 83 measured ones of various elements, three of them Sb's, by 10% in the median."}, "notes": ["The parameters are for atoms at rest. The coupling is eQVzz, for a tabulated quadrupole moment Q of −543 mb (Stone, IAEA, INDC(NDS)-0833, 2021).", "The isomer shift is against InSb, from the density at the nucleus by a straight line that is fitted to measured shifts. In our tests that line put InSb itself at +0.47 mm/s, and not at zero. How well it ranks similar crystals hasn't been tested.", "Spin–orbit coupling is left out, which can move the gradients at and beside Sb. In our tests it moved some heavy elements' by next to nothing, and Bi's in Bi₂Se₃ by over half."], "caution": "The crystal's structure or ground state is in some doubt; see the notes after the results.", "structure": {"cell": {"a": 4.431, "c": 8.24}, "sites": [["Ca", "2a", 0, 0, 0], ["Cu", "2c", "1/3", "2/3", 0.25], ["Sb", "2d", "1/3", "2/3", 0.75]], "relaxed_in": "r²SCAN", "starting_structure": "a measured one from the Crystallography Open Database"}, "values": {"sites": {"Sb": {"isomer_shift_mm_per_s": 2.14, "quadrupole_coupling_mm_per_s": 2.18, "Vzz_1e21_V_per_m2": -4.96, "asymmetry": 0, "Vzz_axis": "along c"}}}, "ground_state": {"method": "r²SCAN", "program": "dft", "energy_above_hull_meV_per_atom": 0, "magnetic_order": "none"}, "notes_on_the_results": {"notes": ["By Löwdin's projections, Sb's valence shell holds 1.57 s and 4.29 p electrons, of which the p orbital along the axis of Vzz holds 1.50 electrons, and the two across it 1.40 each on average. These counts move charge from anions to cations, so they compare only between sites with like neighbours, and to about 0.03 electron. So small an imbalance says little about the gradient. In a few test crystals an s electron was worth about −19 mm/s of shift, and a p electron +1.", "The remaining notes are on the crystal's structure and ground state.", "The ground state's bands, in r²SCAN, touch or overlap only slightly, and that functional can close a real gap.", "Spin–orbit coupling takes the ground state's density of states at the Fermi level from 0.02 to 0.06 per eV per atom."]}, "run_times": {"this_property": ["r²SCAN single point with electric field gradients (6 atoms, 3,610 k-points): 12 s on 16 vCPUs (Intel Xeon).", "r²SCAN single point with electric field gradients (6 atoms, 1,568 k-points): 17 s on 4 vCPUs (Intel Xeon).", "r²SCAN single point (6 atoms, 726 k-points): 6 s on 4 vCPUs (AMD EPYC).", "Together these used 4.7 vCPU-minutes."]}}